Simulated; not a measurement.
{"formula": "Ag2CdSnTe4", "space_group": "I-42m", "property": "shifts of the vibrations at Γ with pressure", "method": {"name": "harmonic modes at Γ, from force constants by displacements in r²SCAN+rVV10, in cells with 1% less and more volume, with the shape and atoms relaxed", "program": "The DFT code, with our own scripts for the modes and their slopes", "known_error": "In our tests on 14 insulators without moments, half of 62 measured slopes, all under 10 cm⁻¹ per GPa, were met within 0.4, and nine in ten within 1.1."}, "notes": ["A Grüneisen parameter is −d ln ν/d ln V, and a slope is that times the frequency over the bulk modulus, both at zero pressure and 0 K.", "Under 50 cm⁻¹ neither a Grüneisen parameter nor a slope counts as a value, since a small error in the forces can change them much.", "In our tests, two codes' Grüneisen parameters differed by up to 0.15 for lines above 170 cm⁻¹, and mostly by up to 0.4 for those from 90 to 150, and none under 90 was compared. For a line near 90 cm⁻¹ that pressure softens fast, they were −5.9 and −4.4.", "Polar modes are taken at their transverse frequencies.", "The values leave out spin–orbit coupling.", "The remaining notes are on the crystal's structure and ground state.", "r²SCAN+rVV10 puts Cu's and Ag's filled d levels too high, so such a compound's gap is typically 0.6 to 1.1 eV too narrow, and can close.", "With spin–orbit coupling a gap in r²SCAN+rVV10 is usually too narrow, so it needn't be nearer the real one than the gap without."], "values": {"highest_mode_slope_cm-1_per_GPa": 5.2, "highest_mode_gruneisen_parameter": 1.25, "least_gruneisen_parameter_of_modes_from_50_cm-1": -0.9, "modes": [{"frequency_cm-1": 24, "symmetry": "E", "allowed_in": "Raman and infrared", "gruneisen_parameter": null, "slope_cm-1_per_GPa": null, "kinetic_energy_and_motion": "Te 41%, Ag 31%, Cd 22%"}, {"frequency_cm-1": 30, "symmetry": "B1", "allowed_in": "Raman", "gruneisen_parameter": null, "slope_cm-1_per_GPa": null, "kinetic_energy_and_motion": "Ag 69%, Te 31%"}, {"frequency_cm-1": 49, "symmetry": "B2", "allowed_in": "Raman and infrared", "gruneisen_parameter": null, "slope_cm-1_per_GPa": null, "kinetic_energy_and_motion": "Cd 39%, Te 38%, Sn 22%"}, {"frequency_cm-1": 50, "symmetry": "E", "allowed_in": "Raman and infrared", "gruneisen_parameter": null, "slope_cm-1_per_GPa": null, "kinetic_energy_and_motion": "Ag 40%, Te 39%, Sn 15%"}, {"frequency_cm-1": 106, "symmetry": "B2", "allowed_in": "Raman and infrared", "gruneisen_parameter": 2.3, "slope_cm-1_per_GPa": 5.4, "kinetic_energy_and_motion": "Ag 77%; stretches Ag–Te"}, {"frequency_cm-1": 108, "symmetry": "E", "allowed_in": "Raman and infrared", "gruneisen_parameter": 2.0, "slope_cm-1_per_GPa": 4.8, "kinetic_energy_and_motion": "Ag 49%, Cd 33%; stretches Ag–Te"}, {"frequency_cm-1": 120, "symmetry": "A2", "allowed_in": "neither Raman nor infrared", "gruneisen_parameter": 1.9, "slope_cm-1_per_GPa": 5.1, "kinetic_energy_and_motion": "Te 100%; stretches Ag–Te"}, {"frequency_cm-1": 122, "symmetry": "A1", "allowed_in": "Raman", "gruneisen_parameter": 1.5, "slope_cm-1_per_GPa": 4.1, "kinetic_energy_and_motion": "Te 100%"}, {"frequency_cm-1": 134, "symmetry": "E", "allowed_in": "Raman and infrared", "gruneisen_parameter": 2.3, "slope_cm-1_per_GPa": 6.9, "kinetic_energy_and_motion": "Te 53%, Ag 38%; stretches Ag–Te"}, {"frequency_cm-1": 134, "symmetry": "A1", "allowed_in": "Raman", "gruneisen_parameter": 1.4, "slope_cm-1_per_GPa": 4.3, "kinetic_energy_and_motion": "Te 100%"}, {"frequency_cm-1": 140, "symmetry": "E", "allowed_in": "Raman and infrared", "gruneisen_parameter": 2.4, "slope_cm-1_per_GPa": 7.6, "kinetic_energy_and_motion": "Te 60%, Cd 22%, Ag 18%; stretches Ag–Te"}, {"frequency_cm-1": 147, "symmetry": "B2", "allowed_in": "Raman and infrared", "gruneisen_parameter": 1.9, "slope_cm-1_per_GPa": 6.3, "kinetic_energy_and_motion": "Te 56%, Cd 43%"}, {"frequency_cm-1": 151, "symmetry": "B1", "allowed_in": "Raman", "gruneisen_parameter": 2.1, "slope_cm-1_per_GPa": 7.3, "kinetic_energy_and_motion": "Te 69%, Ag 31%; stretches Ag–Te"}, {"frequency_cm-1": 175, "symmetry": "E", "allowed_in": "Raman and infrared", "gruneisen_parameter": 1.39, "slope_cm-1_per_GPa": 5.5, "kinetic_energy_and_motion": "Sn 55%, Te 44%; stretches Sn–Te"}, {"frequency_cm-1": 186, "symmetry": "B2", "allowed_in": "Raman and infrared", "gruneisen_parameter": 1.25, "slope_cm-1_per_GPa": 5.2, "kinetic_energy_and_motion": "Sn 60%, Te 38%; stretches Sn–Te"}], "bulk_modulus_GPa": 44, "percent_change_of_axes_for_1_percent_of_volume": {"a": 0.33, "c": 0.33}}, "structure": {"cell": {"a": 6.414, "c": 12.947}, "sites": [["Ag", "4d", 0, 0.5, 0.25], ["Cd", "2a", 0, 0, 0], ["Sn", "2b", 0, 0, 0.5], ["Te", "8i", 0.2458, 0.2458, 0.3713]], "relaxed_in": "r²SCAN+rVV10", "starting_structure": "a calculated one, made by putting other elements into a structure from the Materials Project or the Crystallography Open Database and relaxing it with the learned potential PET-OMat"}, "ground_state": {"method": "r²SCAN+rVV10", "program": "dft", "energy_above_hull_meV_per_atom": 26, "magnetic_order": "none"}, "notes_on_the_results": {"notes": ["A separate calculation of its harmonic spectrum, by frozen waves, found no imaginary mode at its own wavevectors."]}, "run_times": {"this_property": ["r²SCAN+rVV10 relaxation in a fixed cell, 5 runs (8 atoms, 147 k-points): from 9 s (2 steps) to 10 s (1 step) on 16 vCPUs (AMD EPYC), summing to 48 s.", "r²SCAN+rVV10 finite-difference Γ-point phonons with their ground state, 4 runs (8 atoms): from 63 s (147 k-points) to 3.3 min (600 k-points) on 16 vCPUs (AMD EPYC), summing to 11 min.", "Together these used 3.1 vCPU-hours."]}}